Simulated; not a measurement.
{"formula": "MgHfO3", "space_group": "R-3", "property": "relaxed structure and formation energy", "method": {"name": "r²SCAN", "program": "dft", "known_error": "On oxides and halides in our tests, it missed measured formation enthalpies by 0.07 eV per atom and volumes by 1% on average. Its competing phases and elements may have used one too. Put on one zero, their energies agreed within 0.13 meV per atom in nine of ten, but about one magnetic run in fifty ended in another state."}, "notes": ["A learned potential took the relaxation's first steps, and DFT finished it. No distortion of lower symmetry was looked for, except any that an order of spins or orbitals brings, so the crystal may be unstable against one.", "The values with spin–orbit coupling rest on a further run, with no atom moved. All the others leave it out.", "The hull is built from a list of measured and predicted phases of these elements, in the same method. Most of those were relaxed by a learned potential and then loosely by DFT, which in a few left the potential's cell as it was.", "In our tests the cohesive energies of 22 transition metals missed by 0.4 eV per atom on average, and a compound carries its elements' errors in proportion.", "The formation energy is relative to hcp Mg, hcp Hf and O₂ molecules.", "The gap in r²SCAN is typically 20 to 30% too narrow, by our tests."], "values": {"formation_energy_eV_per_atom": -3.414, "energy_above_hull_meV_per_atom": 56, "cohesive_energy_eV_per_atom": 6.73, "band_gap_eV": 5.62, "gap_is_direct": false, "least_direct_gap_eV": 5.64, "density_g_per_cm3": 7.27, "volume_Å3_per_atom": 11.46, "magnetic_order": "none", "formation_energy_with_spin_orbit_eV_per_atom": -3.413, "band_gap_with_spin_orbit_eV": 5.61, "least_direct_gap_with_spin_orbit_eV": 5.62, "dimensions_of_bonding": 3, "is_polar": false, "nearest_neighbours_Å": {"Hf–O": 2.02, "Mg–O": 2.08}, "neighbours": {"Mg": "6 O (3 at 2.08 and 3 at 2.19 Å) [MgO₆ octahedron, angles 78 to 103°]", "Hf": "6 O (3 at 2.02 and 3 at 2.18 Å) [HfO₆ octahedron, angles 79 to 104°]", "O": "2 Hf at 2.02 and 2.18 Å and 2 Mg at 2.08 and 2.19 Å"}, "shortest_distances_of_other_pairs_Å": {"Mg–Hf": 2.99, "Mg–Mg": 3.12, "Hf–Hf": 3.13}, "lowest_mixture_of_other_formulas": [{"formula": "HfO2", "space_group": "P2_1/c", "share_of_atoms": 0.6, "formation_energy_eV_per_atom": -3.802, "structure_is_from": "the Materials Project"}, {"formula": "MgO", "space_group": "Fm-3m", "share_of_atoms": 0.4, "formation_energy_eV_per_atom": -2.973, "structure_is_from": "the Materials Project"}], "energy_above_that_mixture_meV_per_atom": 56}, "structure": {"cell": {"a": 5.303, "c": 14.121}, "sites": [["Mg", "6c", 0, 0, 0.145], ["Hf", "6c", 0, 0, 0.3564], ["O", "18f", 0.0057, 0.3028, 0.2513]], "relaxed_in": "r²SCAN", "before_relaxation": {"source": "a calculated one from the Alexandria database", "space_group": "R-3", "cell": {"a": 5.34, "c": 14.242}, "sites": [["Mg", "6c", 0, 0, 0.1444], ["Hf", "6c", 0, 0, 0.3555], ["O", "18f", 0.0074, 0.3037, 0.2518]]}}, "notes_on_the_results": {"notes": ["Through its 6 O, Mg shares a face with 1 Hf, edges with 3 Mg, and corners with 9 Hf. Through its 6 O, Hf shares a face with 1 Mg, edges with 3 Hf, and corners with 9 Mg.", "Another structure of this formula, one from Alexandria in space group R3c, lies 24 meV per atom below the crystal. That structure has a formation energy of −3.438 eV per atom and 11.4 Å³ per atom, and is listed with 10 atoms in its primitive cell. On its own mesh of k-points, that structure's gap is 5.9 eV in r²SCAN.", "The relaxed crystal is itself among the listed phases, one built by analogy with a form of MgTiO₃.", "No moments survive from a start with parallel spins.", "The band gap is indirect, from a point near k = (0.29, 0.24, 0.38) to a point near k = (0.22, 0.34, 0.58). At their nearest, the two edges' k-points lie 0.15 Å⁻¹ apart. The least direct gap lies at a point near k = (0.23, 0.31, 0.46). Here k is in the reciprocal axes of the conventional cell."]}, "run_times": {"relaxation_and_ground_state": ["The learned potential PET-MAD, first guess at the structure, which DFT may not use (10 atoms): 9 s on 4 vCPUs (Intel Xeon).", "r²SCAN single point, 3 runs (10 atoms): from 9 s (4×4×4 k-mesh) to 11 s (98 k-points, spin-polarised) on 4 vCPUs (AMD EPYC), summing to 30 s.", "r²SCAN relaxation (10 atoms, 98 k-points, 5 steps): 11 s on 4 vCPUs (AMD EPYC).", "r²SCAN single point with band energies, 3 runs (10 atoms, 98 k-points): from 6 s (bands at 15 k-points) to 11 s (bands at 75 k-points) on 4 vCPUs (AMD EPYC), summing to 28 s.", "r²SCAN+SOC single point with band energies (10 atoms, 4×4×4 k-mesh, bands at 12 k-points): 21 s on 4 vCPUs (AMD EPYC).", "Together these used 6.6 vCPU-minutes."]}}